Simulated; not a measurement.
{"formula": "Ca8Mg2In", "space_group": "Imm2", "property": "electric field gradients and quadrupole couplings", "method": {"name": "r²SCAN", "program": "dft", "known_error": "In our tests on 74 crystals, 83 quadrupole couplings of various elements lay typically 10% from the measured ones, and within 25% four times in five, though small ones can be far off."}, "notes": ["The gradients are for atoms at rest. Vzz is the tensor's principal value of largest size. A coupling is the size of eQVzz/h, for the isotope's tabulated quadrupole moment Q (Stone, IAEA, INDC(NDS)-0833, 2021). A site's number counts its element's sites in the structure's order.", "Spin–orbit coupling is left out, which can move the gradients at and beside In. In our tests it moved some heavy elements' by next to nothing, and Bi's in Bi₂Se₃ by over half."], "caution": "Some of these results are doubtful; see the notes after them.", "structure": {"cell": {"a": 5.494, "b": 17.881, "c": 8.082}, "sites": [["Ca", "2a", 0, 0, 0], ["Ca", "2b", 0, 0.5, 0.1697], ["Ca", "4d", 0, 0.1536, 0.6184], ["Ca", "4d", 0, 0.2105, 0.0942], ["Ca", "4d", 0, 0.3949, 0.7962], ["Mg", "4d", 0, 0.3428, 0.3883], ["In", "2a", 0, 0, 0.4026]], "relaxed_in": "r²SCAN", "starting_structure": "a calculated one from the Alexandria database"}, "values": {"sites": {"Ca1": {"Vzz_1e21_V_per_m2": 1.17, "asymmetry": 0.06, "isotope": "43Ca", "quadrupole_coupling_size_MHz": 1.15, "highest_NQR_line_MHz": 0.246}, "Ca2": {"Vzz_1e21_V_per_m2": 0.71, "asymmetry": 0.46, "isotope": "43Ca", "quadrupole_coupling_size_MHz": 0.7, "highest_NQR_line_MHz": 0.147}, "Ca3": {"Vzz_1e21_V_per_m2": -0.76, "asymmetry": 0.2, "isotope": "43Ca", "quadrupole_coupling_size_MHz": 0.752, "highest_NQR_line_MHz": 0.16}, "Ca4": {"Vzz_1e21_V_per_m2": -1.31, "asymmetry": 0.74, "isotope": "43Ca", "quadrupole_coupling_size_MHz": 1.29, "highest_NQR_line_MHz": 0.26}, "Ca5": {"Vzz_1e21_V_per_m2": 1.37, "asymmetry": 0.05, "isotope": "43Ca", "quadrupole_coupling_size_MHz": 1.35, "highest_NQR_line_MHz": 0.289}, "Mg": {"Vzz_1e21_V_per_m2": -0.64, "asymmetry": 0.22, "isotope": "25Mg", "quadrupole_coupling_size_MHz": 3.09, "highest_NQR_line_MHz": 0.917}, "In": {"Vzz_1e21_V_per_m2": -7.51, "asymmetry": 0.11, "Vzz_axis": "along a", "isotope": "115In", "quadrupole_coupling_size_MHz": 140, "highest_NQR_line_MHz": 23.4}}}, "ground_state": {"method": "r²SCAN", "program": "dft", "energy_above_hull_meV_per_atom": 49, "magnetic_order": "none"}, "notes_on_the_results": {"notes": ["By Löwdin's projections, In's p orbital along the axis of Vzz holds 1.14 electrons, and the two across it 1.06 each on average. These counts move charge from anions to cations, so they compare only between sites with like neighbours, and to about 0.03 electron. In our tests an imbalance of under 0.2 electron followed the gradient poorly.", "At Ca1, Ca2, Ca3, Ca4, Ca5 and Mg, a coarser mesh of k-points may change the gradient by up to a quarter, or by 0.04 × 10²¹ V/m² where it is small."]}, "run_times": {"this_property": ["r²SCAN single point with electric field gradients, 2 runs (11 atoms): 18 s (240 k-points) and 25 s (480 k-points) on 16 vCPUs (AMD EPYC).", "r²SCAN single point (11 atoms, 240 k-points): 10 s on 16 vCPUs (AMD EPYC).", "Together these used 14 vCPU-minutes."]}}